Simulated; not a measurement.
{"material": "amorphous SiO₂/largely crystalline HfO₂ with an oxide layer of 75% Ta and 25% Zr", "family": "dipole layers between amorphous silica and largely crystalline hafnia", "design": {"dopant": "Zr", "codopant": "Ta", "share": 75}, "added_cations_1e14_per_cm2": {"Ta": 5.44, "Zr": 1.81}, "method": "Learned potentials made this structure. NEP89 quenched the two films, and PET-MAD relaxed them, and then, with every mass set to 25 u, melted the middle of the stack at 5000 K, held it at 3200 K for 4.5 ps, cooled it to 1400 K in 9 ps and then to 100 K, and relaxed it. r²SCAN at 500 eV (PAW, Γ point, dipole correction) then relaxed it for up to 12 steps, towards 0.12 eV/Å. Atoms tagged 0 stayed where the potentials put them, and those tagged 2 moved as one body. The undoped stacks' and crystalline oxides' values were calculated beforehand in the DFT code, with the same PAW files. A threshold shift is the vacuum step of a blank, which is the same stack with a layer of HfO₂, less this stack's.", "check_against_measurements": "This method missed its check: for six elements, differences between mean shifts were 0.32 V off, where 0.25 was allowed and predicting no change gives 0.44. That supports a large change's direction, and not its size. The other quantities are unchecked. No measured shift was compared for Zr.", "limits": "There is no silicon channel, gate metal or fixed charge, and the layer was put at the interface by hand. The potentials have no explicit long-range electrostatics. PET-MAD's energies favour large dipoles more than r²SCAN's do, so it probably exaggerates differences between layers. The slab's free faces can set its gap. The melt's height is fixed by an assumed volume for each oxide, which the added thickness mostly repeats.", "note": "This is one small glass. Its step scatters from glass to glass by 0.6 to 1.2 V, depending on the layer, so only the mean of many is a prediction. A state's shares are as the DFT code divides it among the atoms, and another division would give other shares.", "zero_of_the_shifts": "The blank only adds HfO₂ to HfO₂, which should shift nothing, yet its vacuum step lies 0.26 ± 0.05 V from that of the stack with no layer, for an unknown cause. So the zero of these shifts is unsure by about that much, and those from the blank were mostly more negative than the measured ones. This layer's mean shift is negative from the blank and positive from the stack with no layer, so the calculation doesn't show which way it moves a threshold.", "threshold_shift_of_all_cells_V": {"mean": -0.092, "standard_error": 0.071, "cells": 126, "mean_from_the_stack_with_no_layer": 0.18}, "r2SCAN": {"vacuum_step_hafnia_less_silica_eV": 0.276, "slab_gap_eV": 2.496, "highest_filled_state_shares": {"O": 0.95, "Si": 0.0, "Hf": 0.04, "Ta": 0.0, "Zr": 0.0}, "lowest_empty_state_shares": {"O": 0.46, "Si": 0.54, "Hf": 0.0, "Ta": 0.0, "Zr": 0.0}, "threshold_shift_V": -1.796, "largest_force_left_eV_per_angstrom": 0.453, "dopants": {"Ta": {"effective_coordination_number": 5.23, "oxygen_bond_angstrom": 1.956, "share_of_its_oxygens_on_Si": 0.22, "share_of_its_oxygens_on_Hf": 0.56}, "Zr": {"effective_coordination_number": 5.38, "oxygen_bond_angstrom": 2.105, "share_of_its_oxygens_on_Si": 0.18, "share_of_its_oxygens_on_Hf": 0.64}}, "Si_O_Si_bridges": 42, "oxygens_on_one_Si": 11, "O_O_bonds": 0}, "structure_from_the_learned_potentials": {"cell_angstrom": [10.5, 10.5, 30.0], "elements": "O Si O Si O O O Si O O Si Si O O Si Si O Si O Si O O O O O O Si O O Si Si O Si O O O O O O O O O Si O Si Si Si Si O O O O O O O O Si Si O O O O Si Si O O Si O O O O Si O O Hf O Hf O O O O O O O Hf Hf O Hf O O O O O O O O O O O Hf O Hf O O O Hf Hf O Hf O Hf O O O O Hf O O O O O Hf Hf Hf O Hf O Hf O O O O O Hf Hf O Hf Hf Hf O Hf O Hf O O Ta Ta O Ta O O O Zr O O O O O O O Ta O O Zr Ta Ta O O O O O", "tags": "100110101110011100010110001110011100100000011001011110001000101100111110121121111111111222122111222222212111222122212121222111112221211222211122111111111111111111111111111", "positions_angstrom": [[3.589, 2.77, 14.764], [8.084, 5.656, 6.76], [2.458, 1.23, 7.956], [2.077, 1.737, 11.184], [4.322, 8.929, 11.062], [4.621, 7.228, 5.665], [2.375, 2.854, 10.038], [8.967, 0.831, 7.344], [8.14, 0.282, 17.187], [5.864, 0.553, 11.698], [4.958, 3.398, 14.135], [7.81, 8.662, 6.961], [7.625, 8.585, 8.594], [4.271, 6.493, 10.14], [3.566, 7.465, 11.261], [6.532, 9.11, 9.645], [8.011, 5.58, 8.388], [2.859, 3.557, 5.927], [8.404, 7.239, 6.433], [4.318, 10.064, 15.166], [5.014, 1.647, 7.402], [5.436, 7.168, 15.772], [9.05, 4.479, 10.525], [6.356, 9.006, 6.329], [0.539, 3.223, 8.124], [4.599, 8.04, 8.128], [6.051, 2.148, 11.44], [8.4, 6.916, 10.62], [4.381, 10.058, 13.538], [5.016, 5.669, 6.079], [3.93, 6.607, 8.554], [7.035, 8.856, 11.122], [1.248, 7.396, 9.399], [3.831, 7.108, 12.788], [9.648, 1.973, 6.395], [4.716, 5.544, 7.657], [0.869, 0.767, 10.715], [10.43, 6.488, 9.112], [6.643, 5.344, 5.995], [5.637, 10.237, 8.918], [2.336, 6.854, 8.312], [2.965, 3.714, 7.538], [6.07, 1.26, 8.55], [9.176, 7.808, 12.916], [4.456, 10.307, 11.979], [10.417, 3.417, 6.606], [4.815, 8.59, 6.599], [8.616, 8.242, 11.494], [9.85, 0.458, 8.638], [9.506, 9.417, 10.813], [7.589, 2.545, 11.559], [0.78, 5.212, 12.839], [1.977, 7.358, 10.877], [3.967, 4.629, 5.332], [7.546, 1.38, 7.902], [0.984, 8.976, 9.204], [0.755, 3.62, 13.043], [3.644, 0.997, 6.814], [3.87, 9.921, 6.384], [9.304, 4.615, 6.375], [5.156, 2.962, 12.529], [1.226, 3.705, 5.623], [9.017, 5.822, 9.648], [8.641, 3.714, 11.913], [8.76, 9.914, 6.556], [3.258, 1.998, 5.567], [0.069, 10.165, 9.849], [3.324, 0.77, 11.405], [5.778, 2.239, 9.812], [0.665, 0.591, 15.452], [8.24, 7.89, 17.755], [2.073, 2.758, 8.49], [10.078, 2.367, 19.082], [3.094, 9.032, 22.846], [8.275, 4.263, 15.22], [8.389, 5.025, 20.655], [1.342, 7.918, 23.132], [1.155, 5.086, 20.651], [9.971, 2.922, 12.35], [2.922, 4.813, 18.955], [8.317, 2.398, 20.998], [9.873, 5.002, 18.503], [4.907, 2.412, 20.884], [1.261, 7.695, 20.99], [3.117, 1.029, 20.594], [3.026, 6.119, 20.524], [3.136, 10.077, 19.118], [10.092, 0.005, 24.235], [8.341, 4.103, 24.661], [4.84, 4.102, 24.668], [7.705, 5.756, 16.377], [8.344, 1.297, 24.61], [1.344, 9.357, 24.658], [3.06, 7.626, 19.197], [6.864, 2.174, 18.886], [0.19, 7.364, 18.776], [10.091, 9.032, 22.845], [8.34, 9.354, 24.66], [4.841, 6.545, 24.611], [3.093, 5.252, 24.237], [10.089, 1.255, 22.65], [3.094, 0.002, 24.237], [1.339, 6.546, 24.604], [4.847, 5.146, 20.585], [1.338, 1.298, 24.607], [10.088, 0.985, 20.546], [10.021, 6.327, 20.477], [1.311, 2.381, 21.003], [6.592, 0.003, 24.237], [3.094, 3.783, 22.846], [8.34, 2.667, 23.135], [4.851, 10.377, 20.956], [6.588, 3.784, 22.847], [3.094, 1.256, 22.655], [4.842, 9.353, 24.664], [1.327, 3.543, 19.216], [6.586, 6.506, 22.655], [3.011, 0.405, 15.678], [6.589, 9.034, 22.845], [10.176, 9.933, 18.977], [10.091, 6.505, 22.65], [8.34, 7.918, 23.134], [6.59, 5.252, 24.239], [6.589, 1.7, 16.744], [3.508, 8.621, 15.386], [9.66, 6.605, 17.123], [4.908, 7.645, 21.094], [4.728, 8.904, 19.56], [1.344, 4.104, 24.66], [3.093, 6.506, 22.653], [4.845, 1.296, 24.613], [6.746, 4.891, 18.78], [8.343, 6.544, 24.604], [8.381, 3.569, 19.164], [6.629, 6.202, 20.543], [10.093, 3.781, 22.845], [4.842, 7.916, 23.136], [1.343, 2.667, 23.133], [10.093, 5.252, 24.234], [1.337, 10.344, 20.722], [6.543, 1.039, 20.55], [1.632, 9.076, 17.401], [4.841, 2.665, 23.137], [6.59, 1.258, 22.653], [8.303, 10.432, 20.434], [1.466, 9.376, 15.567], [8.281, 9.61, 18.541], [8.305, 7.55, 20.9], [1.929, 2.142, 15.592], [0.712, 3.224, 14.615], [8.138, 4.544, 13.199], [4.911, 2.407, 17.364], [4.642, 3.646, 18.9], [0.001, 7.955, 15.826], [5.664, 0.066, 15.822], [1.948, 2.657, 12.487], [5.905, 7.314, 18.837], [1.347, 8.592, 13.817], [4.724, 5.037, 17.201], [2.995, 2.359, 19.159], [6.063, 6.225, 17.281], [6.35, 3.017, 14.958], [9.903, 5.499, 15.347], [0.281, 6.878, 13.97], [3.912, 6.672, 14.63], [1.444, 8.906, 19.306], [1.582, 2.93, 17.153], [6.376, 9.969, 18.965], [8.212, 3.064, 16.795], [2.22, 6.251, 15.057], [4.757, 5.008, 14.21]]}, "structure_after_r2SCAN": {"cell_angstrom": [10.5, 10.5, 30.0], "elements": "O Si O Si O O O Si O O Si Si O O Si Si O Si O Si O O O O O O Si O O Si Si O Si O O O O O O O O O Si O Si Si Si Si O O O O O O O O Si Si O O O O Si Si O O Si O O O O Si O O Hf O Hf O O O O O O O Hf Hf O Hf O O O O O O O O O O O Hf O Hf O O O Hf Hf O Hf O Hf O O O O Hf O O O O O Hf Hf Hf O Hf O Hf O O O O O Hf Hf O Hf Hf Hf O Hf O Hf O O Ta Ta O Ta O O O Zr O O O O O O O Ta O O Zr Ta Ta O O O O O", "tags": "100110101110011100010110001110011100100000011001011110001000101100111110121121111111111222122111222222212111222122212121222111112221211222211122111111111111111111111111111", "positions_angstrom": [[3.489, 2.852, 14.544], [8.084, 5.656, 6.76], [2.458, 1.23, 7.956], [2.066, 1.658, 11.189], [4.343, 8.86, 11.0], [4.621, 7.228, 5.665], [2.331, 2.81, 10.059], [8.967, 0.831, 7.344], [7.993, 0.315, 17.008], [5.843, 0.507, 11.641], [4.935, 3.385, 13.974], [7.81, 8.662, 6.961], [7.625, 8.585, 8.594], [4.273, 6.437, 10.128], [3.596, 7.389, 11.296], [6.504, 9.083, 9.648], [8.011, 5.58, 8.388], [2.859, 3.557, 5.927], [8.404, 7.239, 6.433], [4.216, 10.006, 15.092], [5.014, 1.647, 7.402], [5.676, 7.519, 15.352], [8.983, 4.421, 10.372], [6.356, 9.006, 6.329], [0.539, 3.223, 8.124], [4.599, 8.04, 8.128], [6.012, 2.101, 11.375], [8.378, 6.885, 10.609], [4.39, 9.932, 13.477], [5.016, 5.669, 6.079], [3.93, 6.607, 8.554], [7.022, 8.815, 11.119], [1.257, 7.394, 9.412], [3.888, 7.054, 12.806], [9.648, 1.973, 6.395], [4.716, 5.544, 7.657], [0.873, 0.694, 10.716], [10.43, 6.488, 9.112], [6.643, 5.344, 5.995], [5.637, 10.237, 8.918], [2.336, 6.854, 8.312], [2.965, 3.714, 7.538], [6.07, 1.26, 8.55], [9.196, 7.757, 12.868], [4.456, 10.224, 11.932], [10.417, 3.417, 6.606], [4.815, 8.59, 6.599], [8.595, 8.213, 11.481], [9.85, 0.458, 8.638], [9.463, 9.393, 10.776], [7.568, 2.424, 11.456], [0.77, 5.12, 12.596], [1.996, 7.321, 10.877], [3.967, 4.629, 5.332], [7.546, 1.38, 7.902], [0.984, 8.976, 9.204], [0.63, 3.551, 12.835], [3.644, 0.997, 6.814], [3.87, 9.921, 6.384], [9.304, 4.615, 6.375], [5.081, 2.956, 12.366], [1.226, 3.705, 5.623], [9.015, 5.826, 9.627], [8.647, 3.578, 11.709], [8.76, 9.914, 6.556], [3.258, 1.998, 5.567], [0.045, 10.137, 9.845], [3.322, 0.709, 11.384], [5.723, 2.25, 9.769], [0.574, 0.598, 14.916], [7.984, 7.895, 17.366], [2.073, 2.758, 8.49], [9.874, 2.492, 18.756], [2.856, 9.156, 22.496], [8.556, 4.176, 15.025], [8.131, 5.175, 20.28], [1.104, 8.042, 22.782], [0.965, 5.209, 20.298], [10.033, 2.799, 11.925], [2.662, 5.039, 18.478], [8.098, 2.534, 20.646], [9.718, 5.097, 18.201], [4.677, 2.541, 20.583], [1.043, 7.814, 20.655], [2.915, 1.218, 20.244], [2.78, 6.284, 20.155], [2.913, 10.256, 18.783], [9.855, 0.129, 23.884], [8.103, 4.226, 24.31], [4.602, 4.226, 24.318], [7.728, 5.731, 16.002], [8.106, 1.421, 24.259], [1.106, 9.48, 24.308], [2.817, 7.799, 18.839], [6.615, 2.323, 18.58], [-0.033, 7.499, 18.472], [9.854, 9.156, 22.495], [8.103, 9.478, 24.31], [4.604, 6.669, 24.261], [2.856, 5.376, 23.886], [9.851, 1.379, 22.3], [2.856, 0.126, 23.887], [1.101, 6.67, 24.253], [4.601, 5.298, 20.161], [1.1, 1.422, 24.257], [9.848, 1.106, 20.221], [9.803, 6.43, 20.143], [1.106, 2.519, 20.632], [6.354, 0.127, 23.887], [2.857, 3.906, 22.496], [8.102, 2.791, 22.784], [4.606, 10.502, 20.63], [6.35, 3.907, 22.497], [2.856, 1.38, 22.304], [4.605, 9.477, 24.314], [1.115, 3.676, 18.854], [6.349, 6.63, 22.305], [2.892, 0.439, 15.396], [6.352, 9.158, 22.494], [9.901, 9.999, 18.785], [9.854, 6.629, 22.3], [8.103, 8.042, 22.784], [6.353, 5.375, 23.888], [6.433, 1.799, 16.519], [3.394, 8.597, 15.415], [9.565, 6.708, 16.82], [4.658, 7.762, 20.727], [4.493, 9.06, 19.223], [1.107, 4.228, 24.31], [2.855, 6.63, 22.303], [4.608, 1.42, 24.263], [6.506, 5.066, 18.335], [8.105, 6.668, 24.254], [8.166, 3.672, 18.827], [6.394, 6.351, 20.18], [9.855, 3.904, 22.495], [4.604, 8.039, 22.785], [1.106, 2.791, 22.783], [9.855, 5.376, 23.883], [1.13, 10.496, 20.414], [6.288, 1.18, 20.235], [1.294, 9.361, 17.132], [4.603, 2.789, 22.787], [6.353, 1.381, 22.303], [8.043, 10.56, 20.155], [1.374, 9.422, 15.266], [8.027, 9.619, 18.334], [8.068, 7.713, 20.467], [1.794, 2.148, 15.205], [0.287, 3.194, 14.39], [8.278, 4.387, 13.046], [4.809, 2.82, 16.92], [4.394, 3.944, 18.465], [-0.045, 7.994, 15.514], [5.485, 0.103, 15.816], [1.878, 2.511, 12.552], [5.747, 7.516, 18.489], [1.403, 8.574, 13.544], [4.548, 5.67, 16.62], [2.847, 2.586, 18.813], [6.196, 6.561, 16.878], [6.325, 2.868, 14.691], [10.035, 5.513, 15.198], [0.412, 6.834, 13.764], [3.998, 6.567, 14.723], [1.224, 9.085, 19.014], [1.414, 2.866, 16.783], [6.146, 10.133, 18.664], [8.124, 3.094, 16.618], [2.204, 6.258, 14.846], [4.847, 4.992, 14.046]]}, "run_times": ["melt and quench of 2 cells with the learned potential PET-MAD, 64 runs (171 atoms): 2,105 to 7,622 s each on 4 vCPUs (AMD EPYC, Intel Xeon).", "r²SCAN relaxation, 127 runs (171 atoms): 131 to 678 s each on 16 vCPUs (AMD EPYC, Intel Xeon).", "HSE06 single point, 4 runs (171 atoms): 549 to 724 s each on 16 vCPUs (AMD EPYC)."]}